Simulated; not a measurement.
{"material": "amorphous SiO₂/largely crystalline HfO₂ with an oxide layer of Ra", "family": "dipole layers between amorphous silica and largely crystalline hafnia", "design": {"dopant": "Ra", "codopant": null, "share": 50}, "added_cations_1e14_per_cm2": {"Ra": 7.26}, "method": "Learned potentials made this structure. NEP89 quenched the two films, and PET-MAD relaxed them, and then, with every mass set to 25 u, melted the middle of the stack at 5000 K, held it at 3200 K for 4.5 ps, cooled it to 1400 K in 9 ps and then to 100 K, and relaxed it. r²SCAN at 500 eV (PAW, Γ point, dipole correction) then relaxed it for up to 12 steps, towards 0.12 eV/Å. Atoms tagged 0 stayed where the potentials put them, and those tagged 2 moved as one body. The undoped stacks' and crystalline oxides' values were calculated beforehand in the DFT code, with the same PAW files. A threshold shift is the vacuum step of a blank, which is the same stack with a layer of HfO₂, less this stack's.", "check_against_measurements": "This method missed its check: for six elements, differences between mean shifts were 0.32 V off, where 0.25 was allowed and predicting no change gives 0.44. That supports a large change's direction, and not its size. The other quantities are unchecked. No measured shift was compared for Ra.", "limits": "There is no silicon channel, gate metal or fixed charge, and the layer was put at the interface by hand. The potentials have no explicit long-range electrostatics. PET-MAD's energies favour large dipoles more than r²SCAN's do, so it probably exaggerates differences between layers. The slab's free faces can set its gap. The melt's height is fixed by an assumed volume for each oxide, which the added thickness mostly repeats.", "note": "This is one small glass. Its step scatters from glass to glass by 0.6 to 1.2 V, depending on the layer, so only the mean of many is a prediction. A state's shares are as the DFT code divides it among the atoms, and another division would give other shares.", "zero_of_the_shifts": "The blank only adds HfO₂ to HfO₂, which should shift nothing, yet its vacuum step lies 0.26 ± 0.05 V from that of the stack with no layer, for an unknown cause. So the zero of these shifts is unsure by about that much, and those from the blank were mostly more negative than the measured ones.", "threshold_shift_of_all_cells_V": {"mean": -1.057, "standard_error": 0.083, "cells": 127, "mean_from_the_stack_with_no_layer": -0.793}, "r2SCAN": {"vacuum_step_hafnia_less_silica_eV": 0.353, "slab_gap_eV": 3.064, "highest_filled_state_shares": {"O": 0.93, "Si": 0.0, "Hf": 0.04, "Ra": 0.03}, "lowest_empty_state_shares": {"O": 0.61, "Si": 0.09, "Hf": 0.02, "Ra": 0.28}, "threshold_shift_V": -1.997, "largest_force_left_eV_per_angstrom": 0.091, "dopants": {"Ra": {"effective_coordination_number": 5.04, "oxygen_bond_angstrom": 2.729, "share_of_its_oxygens_on_Si": 0.2, "share_of_its_oxygens_on_Hf": 0.8}}, "Si_O_Si_bridges": 46, "oxygens_on_one_Si": 4, "O_O_bonds": 0}, "structure_from_the_learned_potentials": {"cell_angstrom": [10.5, 10.5, 30.0], "elements": "O O O O O O Si Si Si O O O Si O Si Si Si Si O O O O O Si O O O Si O O Si O O O Si O O O Si O O Si O O O O O Si Si O Si O O O O O Si O O Si O Si O Si Si Si O O Si O O O O Hf Hf O Hf Hf O O Hf O O O Hf O O O O O O O Hf O Hf O O O O O Hf Hf O O O Hf Hf Hf O Hf O Hf O O O Hf O Hf O O O O O Hf O O O O O Hf O O Hf O Hf O O O Hf O O Hf Hf O Ra Ra Ra Ra Ra Ra O Ra O O O Ra O O O O", "tags": "1100110000001101000110000111010110110110110000010000101110000101010101111222211212222121212221212122212221121111211212122121111222121111111122121111111111111111", "positions_angstrom": [[9.063, 7.997, 11.459], [3.17, 5.863, 10.696], [2.245, 6.961, 5.942], [9.739, 0.756, 5.155], [1.969, 3.816, 11.555], [8.734, 0.003, 12.017], [4.377, 3.445, 6.723], [8.325, 4.834, 6.504], [2.793, 5.748, 6.87], [3.972, 4.904, 6.091], [1.731, 2.239, 8.793], [9.006, 8.667, 5.483], [2.99, 2.534, 11.818], [2.994, 2.282, 13.392], [6.05, 4.673, 8.731], [8.816, 1.576, 11.468], [5.438, 9.182, 6.559], [8.047, 7.608, 6.28], [8.058, 1.578, 6.926], [6.633, 3.845, 12.614], [4.342, 8.035, 10.431], [2.16, 9.079, 7.692], [0.265, 2.458, 6.732], [9.608, 6.411, 8.514], [4.755, 3.789, 8.283], [8.768, 5.466, 12.481], [2.638, 5.622, 13.344], [1.073, 1.167, 9.893], [3.973, 8.956, 5.884], [8.27, 4.245, 14.742], [6.451, 1.424, 6.804], [10.073, 1.693, 10.451], [6.599, 8.719, 11.901], [10.213, 9.863, 7.362], [9.593, 6.436, 11.474], [0.678, 6.232, 11.745], [1.187, 9.284, 5.285], [5.572, 6.076, 9.375], [6.178, 3.059, 11.23], [9.506, 5.06, 7.616], [9.311, 5.905, 9.992], [7.996, 9.223, 11.215], [5.422, 9.258, 8.202], [1.712, 4.614, 7.342], [3.032, 2.526, 6.609], [6.487, 8.022, 6.153], [5.645, 2.652, 6.092], [4.079, 6.657, 9.617], [9.346, 2.083, 6.066], [3.34, 6.514, 8.183], [2.411, 8.58, 6.156], [6.914, 4.845, 7.35], [9.035, 2.708, 12.677], [8.411, 7.38, 7.889], [4.274, 9.115, 12.884], [0.81, 10.049, 9.592], [2.127, 5.432, 11.845], [0.404, 7.352, 8.286], [8.251, 6.157, 5.566], [1.647, 2.975, 7.364], [6.047, 0.08, 6.0], [4.999, 9.09, 11.471], [5.942, 1.275, 8.336], [8.169, 4.102, 13.181], [10.173, 9.781, 5.741], [6.048, 10.371, 9.203], [8.738, 3.546, 5.582], [2.203, 1.285, 11.08], [0.667, 8.96, 8.306], [6.722, 3.914, 9.979], [5.143, 10.447, 10.562], [4.578, 2.772, 11.303], [3.437, 7.095, 19.569], [2.133, 4.405, 23.312], [9.13, 4.399, 23.319], [0.381, 0.263, 23.021], [0.386, 6.988, 24.414], [7.692, 7.601, 20.723], [4.148, 2.216, 18.659], [7.384, 5.514, 23.034], [6.065, 1.988, 18.074], [7.384, 0.265, 23.028], [5.636, 5.844, 24.845], [0.366, 2.985, 22.83], [3.882, 1.735, 24.414], [9.289, 4.298, 21.248], [2.131, 0.595, 24.831], [7.684, 8.75, 16.332], [5.63, 3.033, 24.798], [2.183, 1.726, 20.564], [2.141, 8.288, 24.777], [3.9, 8.237, 22.825], [0.378, 1.736, 24.413], [0.104, 3.47, 18.927], [3.891, 6.99, 24.413], [3.245, 5.7, 16.502], [9.137, 8.286, 24.791], [5.569, 3.535, 16.792], [2.137, 5.848, 24.837], [2.125, 3.035, 24.78], [5.637, 9.65, 23.309], [3.664, 3.043, 20.657], [9.133, 0.59, 24.838], [3.886, 0.265, 23.019], [5.641, 8.286, 24.788], [7.424, 0.26, 20.458], [6.079, 9.06, 17.448], [5.636, 4.399, 23.321], [3.698, 4.549, 19.194], [5.183, 5.869, 19.766], [7.678, 3.292, 18.511], [3.692, 3.878, 17.265], [5.628, 0.59, 24.836], [8.794, 9.42, 21.157], [2.034, 4.159, 21.218], [7.38, 1.736, 24.421], [5.692, 9.944, 21.224], [9.132, 9.649, 23.312], [4.588, 8.408, 16.089], [9.139, 5.843, 24.842], [3.89, 2.986, 22.832], [1.769, 8.408, 17.372], [3.888, 5.512, 23.029], [9.36, 2.067, 18.195], [5.743, 0.494, 16.661], [5.478, 4.257, 21.165], [9.687, 1.714, 16.308], [9.124, 3.033, 24.796], [7.378, 2.983, 22.836], [2.135, 9.654, 23.305], [2.305, 9.327, 21.097], [0.383, 5.511, 23.028], [4.105, 8.765, 20.647], [4.343, 9.323, 18.66], [0.341, 2.605, 20.729], [8.773, 1.88, 20.659], [7.545, 9.813, 9.748], [0.006, 0.825, 19.196], [3.444, 7.473, 17.515], [7.111, 8.858, 19.263], [0.38, 8.236, 22.828], [7.389, 6.99, 24.42], [7.491, 3.594, 20.654], [7.39, 8.234, 22.83], [9.77, 9.017, 18.063], [2.3, 0.503, 18.209], [4.846, 6.547, 14.129], [3.598, 0.245, 14.781], [0.994, 6.645, 20.632], [7.946, 0.5, 14.895], [7.703, 0.654, 18.396], [7.886, 5.564, 17.208], [2.531, 2.607, 16.359], [7.211, 5.575, 19.865], [6.165, 1.94, 20.184], [0.975, 3.679, 14.697], [5.616, 7.293, 21.022], [7.223, 1.788, 11.127], [9.251, 7.118, 19.569], [5.593, 6.803, 17.943]]}, "structure_after_r2SCAN": {"cell_angstrom": [10.5, 10.5, 30.0], "elements": "O O O O O O Si Si Si O O O Si O Si Si Si Si O O O O O Si O O O Si O O Si O O O Si O O O Si O O Si O O O O O Si Si O Si O O O O O Si O O Si O Si O Si Si Si O O Si O O O O Hf Hf O Hf Hf O O Hf O O O Hf O O O O O O O Hf O Hf O O O O O Hf Hf O O O Hf Hf Hf O Hf O Hf O O O Hf O Hf O O O O O Hf O O O O O Hf O O Hf O Hf O O O Hf O O Hf Hf O Ra Ra Ra Ra Ra Ra O Ra O O O Ra O O O O", "tags": "1100110000001101000110000111010110110110110000010000101110000101010101111222211212222121212221212122212221121111211212122121111222121111111122121111111111111111", "positions_angstrom": [[9.116, 7.953, 11.398], [3.221, 5.79, 10.68], [2.245, 6.961, 5.942], [9.739, 0.756, 5.155], [2.041, 3.745, 11.568], [8.721, -0.051, 11.974], [4.377, 3.445, 6.723], [8.325, 4.834, 6.504], [2.793, 5.748, 6.87], [3.972, 4.904, 6.091], [1.731, 2.239, 8.793], [9.006, 8.667, 5.483], [3.059, 2.459, 11.816], [3.079, 2.114, 13.358], [6.05, 4.673, 8.731], [8.845, 1.517, 11.419], [5.438, 9.182, 6.559], [8.047, 7.608, 6.28], [8.058, 1.578, 6.926], [6.757, 3.784, 12.623], [4.312, 8.04, 10.378], [2.16, 9.079, 7.692], [0.265, 2.458, 6.732], [9.608, 6.411, 8.514], [4.755, 3.789, 8.283], [8.837, 5.411, 12.454], [2.668, 5.587, 13.33], [1.11, 1.138, 9.891], [3.973, 8.956, 5.884], [8.56, 4.106, 14.712], [6.451, 1.424, 6.804], [10.096, 1.631, 10.391], [6.623, 8.603, 11.789], [10.213, 9.863, 7.362], [9.647, 6.382, 11.451], [0.737, 6.182, 11.651], [1.187, 9.284, 5.285], [5.58, 6.094, 9.326], [6.245, 3.046, 11.236], [9.506, 5.06, 7.616], [9.311, 5.871, 9.966], [8.018, 9.162, 11.167], [5.422, 9.258, 8.202], [1.712, 4.614, 7.342], [3.032, 2.526, 6.609], [6.487, 8.022, 6.153], [5.645, 2.652, 6.092], [4.08, 6.64, 9.624], [9.346, 2.083, 6.066], [3.34, 6.514, 8.183], [2.411, 8.58, 6.156], [6.914, 4.845, 7.35], [9.118, 2.618, 12.614], [8.411, 7.38, 7.889], [4.326, 9.038, 12.865], [0.828, 10.016, 9.585], [2.173, 5.364, 11.844], [0.404, 7.352, 8.286], [8.251, 6.157, 5.566], [1.647, 2.975, 7.364], [6.047, 0.08, 6.0], [5.02, 9.035, 11.454], [5.942, 1.275, 8.336], [8.318, 4.01, 13.166], [10.173, 9.781, 5.741], [6.067, 10.364, 9.212], [8.738, 3.546, 5.582], [2.274, 1.239, 11.018], [0.667, 8.96, 8.306], [6.731, 3.949, 9.982], [5.186, 10.417, 10.571], [4.648, 2.758, 11.297], [3.802, 6.952, 19.542], [2.548, 4.312, 23.224], [9.546, 4.306, 23.23], [0.797, 0.171, 22.932], [0.802, 6.896, 24.325], [8.075, 7.548, 20.591], [4.541, 2.102, 18.609], [7.8, 5.421, 22.945], [6.447, 1.892, 17.996], [7.8, 0.172, 22.939], [6.051, 5.752, 24.756], [0.781, 2.892, 22.741], [4.298, 1.643, 24.325], [9.69, 4.24, 21.165], [2.547, 0.503, 24.742], [8.0, 8.592, 16.203], [6.045, 2.94, 24.709], [2.576, 1.672, 20.531], [2.557, 8.196, 24.688], [4.316, 8.145, 22.736], [0.793, 1.644, 24.324], [0.482, 3.449, 18.844], [4.307, 6.898, 24.324], [3.592, 5.556, 16.447], [9.552, 8.193, 24.702], [5.931, 3.387, 16.694], [2.553, 5.756, 24.748], [2.54, 2.942, 24.691], [6.052, 9.558, 23.22], [4.068, 2.955, 20.574], [9.548, 0.498, 24.75], [4.301, 0.172, 22.93], [6.057, 8.194, 24.7], [7.831, 0.187, 20.361], [6.402, 8.879, 17.338], [6.051, 4.307, 23.232], [4.101, 4.445, 19.105], [5.572, 5.767, 19.685], [8.056, 3.221, 18.413], [4.067, 3.727, 17.201], [6.043, 0.497, 24.747], [9.179, 9.344, 21.057], [2.456, 4.101, 21.133], [7.796, 1.644, 24.332], [6.098, 9.834, 21.134], [9.548, 9.557, 23.222], [4.866, 8.279, 16.021], [9.555, 5.75, 24.754], [4.306, 2.893, 22.743], [2.086, 8.233, 17.284], [4.304, 5.42, 22.94], [9.762, 2.01, 18.13], [6.094, 0.352, 16.63], [5.882, 4.162, 21.084], [10.149, 1.586, 16.251], [9.539, 2.941, 24.707], [7.794, 2.891, 22.746], [2.55, 9.562, 23.216], [2.733, 9.272, 21.023], [0.798, 5.418, 22.939], [4.501, 8.633, 20.576], [4.707, 9.138, 18.586], [0.741, 2.553, 20.634], [9.159, 1.832, 20.572], [7.577, 9.794, 9.697], [0.388, 0.812, 19.177], [3.764, 7.336, 17.48], [7.484, 8.811, 19.146], [0.796, 8.143, 22.739], [7.804, 6.898, 24.331], [7.896, 3.531, 20.548], [7.806, 8.142, 22.741], [10.102, 8.988, 17.936], [2.687, 0.332, 18.314], [4.948, 6.463, 14.096], [3.865, 0.156, 14.9], [1.33, 6.523, 20.512], [8.263, 0.458, 14.958], [8.139, 0.609, 18.29], [8.302, 5.544, 17.172], [2.901, 2.447, 16.335], [7.59, 5.483, 19.759], [6.566, 1.847, 20.104], [1.193, 3.518, 14.773], [6.026, 7.188, 20.94], [7.282, 1.782, 11.012], [9.58, 7.045, 19.418], [5.964, 6.707, 17.875]]}, "run_times": ["melt and quench of 2 cells with the learned potential PET-MAD, 64 runs (160 atoms): 1,939 to 7,159 s each on 4 vCPUs (AMD EPYC, Intel Xeon).", "r²SCAN relaxation, 127 runs (160 atoms): 325 to 2,593 s each on 16 vCPUs (AMD EPYC, Intel Xeon).", "HSE06 single point, 4 runs (160 atoms): 514 to 801 s each on 16 vCPUs (AMD EPYC, Intel Xeon)."]}